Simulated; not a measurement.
{"material": "amorphous Ge₃₃Sb₂₁Se₂₃Te₂₃", "family": "infrared chalcogenide glasses", "design": {"base": "Ge", "second": "Te", "second_percent": 23, "third": "Se", "third_percent": 23, "fourth": "Sb", "fourth_percent": 21}, "nominal_atomic_percent": {"Ge": 33.0, "Sb": 21.0, "Se": 23.0, "Te": 23.0}, "method": "One cell of this glass, which learned potentials quenched from the melt and DFT then relaxed. One cell's values scatter about the glass's. The melts were cooled under a load, which was chosen to bring six trial glasses near their measured densities. So fast a quench leaves more disorder than a real glass has, and the composition may really crystallise or unmix. VASP then calculated the cells in r²SCAN+rVV10 at one k-point, without spin. A cell counts as relaxed if no force is over 0.15 eV/Å. A learned potential proposes how the ions follow a strain or a field, and directions in which it slides are pinned. That can leave one cell's modulus a fifth too high. The moduli are Voigt's averages, an upper bound. Neighbours are counted within 0.4 Å of the sum of their covalent radii but not across four-membered rings, and their means are over the atoms. The mean bond length averages each kind of bond's median. The formation energy is from the elements' crystals and molecules, whose runs had their own cutoff and k-meshes, with no correction. The electrons' responses are plain r²SCAN's. The spectrum is of independent electrons on a finer mesh, with the empty bands raised by HSE06's shift. Tauc's line is fitted where α is 100,000 to 400,000 per cm. The index is at 1550 nm, from that spectrum alone. The index leaves out the defects' absorption, below the Tauc gap or under 0.25 eV in r²SCAN. A nearly gapless cell's index can be a fifth from the others'.", "check_against_measurements": {"summary": "Against measurements on chalcogenide films and glasses, this method's mean error, and its root-mean-square error in a change, were: density 3% low and 4% (32 cases, and 1 with no value); Young's modulus 14% low and 20% (32 cases); index 7% high and 11% (18 cases); dielectric constant κ 4% high and 24% (8 cases, and 2 with no value); Tauc gap 22% low and 29% (27 cases). Over amorphous materials of all sorts, they were 1% high and 2% for 50 bond lengths, and 1% high and 13% for 53 coordination numbers. Between like materials the Tauc gap did no better than predicting no change. There were too few cases to judge dielectric constant κ. No formation energy or thermal conductivity was compared.", "properties": {"density": {"bar": "met", "least_change_taken_as_resolved": "10%"}, "Young's modulus": {"bar": "missed, with an error in a change of 20%, against a bar of 13% and 44% for predicting no change", "least_change_taken_as_resolved": "22%"}, "refractive index": {"bar": "missed, with an error in a change of 11%, against a bar of 3.5% and 22% for predicting no change", "least_change_taken_as_resolved": "13%"}, "mean bond length": {"bar": "missed, with an error in a change of 2.7% among films, against a bar of 2% and 22% for predicting no change", "least_change_taken_as_resolved": "4%"}, "mean coordination number": {"bar": "missed, with an error in a change of 13% (15% among films), against a bar of 10% and 69% for predicting no change", "least_change_taken_as_resolved": "17%"}}, "failed": {"Tauc gap, between like materials": "an error in a change of 29%, against a bar of 9% and 24% for predicting no change"}}, "atoms_in_the_cell": {"Ge": 32, "Sb": 20, "Se": 22, "Te": 22}, "density_g_per_cm3": 5.519, "youngs_modulus_gpa": 32.006, "mean_coordination": 2.875, "mean_bond_length_angstrom": 2.666, "formation_energy_ev_per_atom": -0.013, "refractive_index": 4.853, "tauc_gap_ev": 0.406, "bulk_modulus_gpa": 23.757, "shear_modulus_gpa": 12.547, "hse06_gap_between_levels_at_gamma_ev": 0.672, "failures": ["It gave no response to a field. The electrons didn't reach self-consistency."], "structure_from_the_learned_potential": {"cubic_cell_side_angstrom": 14.046, "positions_angstrom": {"Ge": [[11.193, 9.392, 9.25], [1.735, 2.444, 3.56], [14.032, 5.804, 8.616], [3.098, 1.807, 0.173], [1.273, 14.008, 0.451], [10.895, 5.947, 10.805], [13.562, 11.653, 12.359], [4.481, 10.144, 11.572], [4.165, 4.745, 2.278], [3.359, 0.493, 3.726], [1.9, 9.065, 12.786], [3.547, 9.641, 0.684], [6.025, 0.24, 11.662], [6.854, 11.572, 13.742], [7.258, 8.119, 6.344], [11.558, 7.922, 12.769], [12.78, 2.377, 10.1], [9.66, 0.66, 4.042], [8.601, 4.66, 7.799], [11.183, 9.368, 4.325], [5.378, 9.221, 3.645], [2.134, 3.078, 9.158], [3.388, 4.226, 7.145], [6.697, 3.195, 13.609], [10.082, 1.856, 1.862], [4.343, 2.192, 12.045], [4.21, 6.205, 12.406], [13.558, 9.427, 13.522], [9.604, 5.296, 13.833], [12.053, 13.657, 12.451], [1.615, 9.963, 3.25], [10.764, 13.849, 0.488]], "Sb": [[12.884, 13.107, 2.078], [9.404, 2.465, 10.95], [1.451, 9.418, 9.983], [12.086, 12.65, 6.519], [8.081, 8.554, 11.661], [4.69, 11.952, 6.033], [12.925, 9.193, 6.396], [13.223, 1.484, 3.831], [1.468, 10.4, 5.863], [13.237, 9.789, 2.128], [10.784, 12.252, 3.964], [12.791, 5.023, 6.332], [2.122, 13.764, 7.698], [10.621, 6.844, 3.493], [8.263, 0.29, 7.505], [0.594, 7.074, 5.296], [8.792, 10.21, 5.336], [11.22, 1.384, 6.079], [6.412, 4.633, 4.798], [7.187, 0.992, 4.882]], "Se": [[5.2, 7.778, 10.865], [2.104, 4.364, 4.953], [10.496, 9.936, 11.745], [5.136, 13.187, 13.752], [1.937, 6.659, 12.879], [13.625, 11.271, 9.971], [8.473, 3.792, 1.413], [4.383, 4.329, 10.889], [2.728, 1.154, 10.459], [8.762, 3.707, 5.436], [3.031, 11.527, 2.131], [11.055, 3.97, 8.954], [9.811, 7.555, 0.598], [4.979, 9.199, 6.186], [0.539, 4.355, 10.49], [3.506, 10.892, 9.446], [12.885, 7.36, 10.032], [8.024, 1.096, 12.902], [5.452, 5.832, 0.37], [1.765, 12.383, 12.754], [10.801, 6.716, 6.267], [5.988, 9.473, 0.525]], "Te": [[0.167, 1.81, 7.745], [7.211, 2.514, 9.043], [10.889, 13.966, 10.141], [11.862, 4.423, 12.945], [5.081, 2.084, 1.986], [4.077, 1.268, 6.276], [7.927, 5.048, 11.828], [9.662, 11.466, 7.671], [0.931, 13.092, 5.122], [9.126, 11.846, 1.115], [6.393, 12.466, 3.883], [12.015, 3.513, 2.382], [8.81, 7.847, 9.04], [6.09, 12.655, 8.33], [2.304, 6.761, 7.911], [13.346, 6.885, 2.553], [7.207, 7.161, 3.63], [1.722, 3.868, 1.23], [7.133, 11.21, 11.125], [3.103, 7.821, 2.699], [5.878, 5.784, 7.301], [13.722, 1.523, 12.972]]}}, "structure_relaxed_by_dft": {"cubic_cell_side_angstrom": 14.094, "positions_angstrom": {"Ge": [[11.187, 9.462, 9.192], [1.646, 2.591, 3.76], [0.084, 5.823, 8.802], [2.998, 1.822, 0.194], [1.236, 13.985, 0.456], [10.908, 5.858, 10.678], [13.632, 11.688, 12.303], [4.505, 10.134, 11.581], [4.099, 4.7, 2.365], [3.306, 0.634, 3.777], [1.891, 9.082, 12.847], [3.471, 9.642, 0.693], [6.015, 0.281, 11.811], [6.849, 11.552, 13.811], [7.493, 8.179, 6.161], [11.664, 7.915, 12.75], [12.835, 2.227, 10.214], [9.718, 0.886, 3.927], [8.754, 4.763, 7.749], [11.442, 9.049, 4.222], [5.363, 9.315, 3.64], [2.06, 3.032, 9.129], [3.521, 4.274, 7.333], [6.67, 3.553, 13.794], [9.798, 1.711, 1.526], [4.242, 2.14, 12.096], [4.156, 6.183, 12.422], [13.578, 9.47, 13.534], [9.613, 5.464, 13.911], [12.023, 13.558, 12.533], [1.5, 9.964, 3.21], [10.761, 13.568, 0.579]], "Sb": [[12.904, 12.814, 2.114], [9.391, 2.473, 11.081], [1.469, 9.363, 10.021], [12.036, 12.852, 6.605], [8.217, 8.653, 11.718], [4.858, 11.958, 6.172], [12.965, 9.308, 6.406], [13.25, 1.533, 3.724], [1.487, 10.371, 5.818], [13.15, 9.882, 2.103], [10.77, 12.519, 4.035], [13.033, 5.01, 6.464], [2.252, 13.793, 7.651], [10.858, 6.484, 3.616], [8.26, 0.397, 7.562], [0.688, 7.127, 5.478], [9.071, 10.302, 4.886], [11.389, 1.626, 5.943], [6.441, 4.726, 4.62], [7.267, 1.206, 4.943]], "Se": [[5.248, 7.76, 10.978], [2.109, 4.465, 5.271], [10.573, 9.991, 11.705], [5.256, 13.271, 13.971], [1.89, 6.655, 12.888], [13.665, 11.25, 9.926], [8.367, 4.236, 1.47], [4.455, 4.298, 10.953], [2.66, 1.136, 10.488], [8.83, 3.789, 5.372], [2.967, 11.54, 2.108], [11.195, 3.905, 8.972], [10.06, 7.676, 0.641], [5.2, 9.261, 6.242], [0.553, 4.258, 10.593], [3.49, 10.836, 9.439], [12.9, 7.367, 10.107], [7.999, 1.216, 12.985], [5.291, 5.887, 0.428], [1.787, 12.43, 12.718], [10.941, 6.604, 6.338], [5.892, 9.463, 0.488]], "Te": [[0.135, 1.622, 7.825], [7.261, 2.627, 9.061], [10.887, 13.978, 10.205], [11.824, 4.483, 12.908], [5.018, 2.079, 2.004], [4.083, 1.436, 6.274], [7.925, 5.161, 11.884], [9.563, 11.409, 7.454], [0.876, 13.077, 5.205], [9.151, 11.433, 1.006], [6.559, 12.61, 4.068], [11.889, 3.296, 2.106], [8.708, 8.02, 9.032], [5.981, 13.098, 8.499], [2.428, 6.818, 8.276], [13.605, 6.508, 2.865], [7.221, 7.267, 3.448], [1.631, 3.85, 1.347], [7.134, 11.26, 11.173], [3.047, 7.833, 2.687], [6.118, 5.967, 7.124], [13.653, 1.467, 13.078]]}}, "run_times": ["melt and quench on a learned NEP in LAMMPS, and an anneal on PET-MAD-S 1.6, 6 runs (96 to 104 atoms): 1,029 to 1,738 s each on 4 vCPUs (AMD EPYC).", "r²SCAN+rVV10 relaxation in VASP, 6 runs (96 to 104 atoms): 452 to 1,302 s each on 16 vCPUs (AMD EPYC, Intel Xeon).", "r²SCAN response to a field in VASP, 2 runs (96 to 104 atoms): 2,724 to 3,872 s each on 16 vCPUs (AMD EPYC).", "r²SCAN+rVV10 force constants in VASP, 2 runs (96 to 104 atoms): 487 to 878 s each on 16 vCPUs (AMD EPYC, Intel Xeon).", "r²SCAN+rVV10 elastic constants in VASP, 6 runs (96 to 104 atoms): 708 to 1,430 s each on 16 vCPUs (AMD EPYC, Intel Xeon).", "HSE06 levels in VASP, 4 runs (96 to 104 atoms): 181 to 212 s each on 16 vCPUs (AMD EPYC, Intel Xeon).", "r²SCAN optical spectrum in VASP, 4 runs (96 to 104 atoms): 452 to 613 s each on 16 vCPUs (AMD EPYC, Intel Xeon).", "r²SCAN response to a field in VASP, with no result, 2 runs: 70 to 5,731 s each on 16 vCPUs (AMD EPYC, Intel Xeon)."]}